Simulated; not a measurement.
{"defect": "C in place of Si", "place": "1.9 Å into the amorphous SiO₂ from interface 2, the C face, (000-1), of 4H-SiC under nitrided SiO₂", "stack": "nitrided SiO₂ on the polar faces of 4H-SiC", "series": ["C on the Si site of amorphous SiO₂ in a stack of nitrided SiO₂ on the polar faces of 4H-SiC, by its depth at interface 2, the C face, (000-1), of 4H-SiC under nitrided SiO₂"], "model": "The clean cell has 283 atoms and is 11.1 × 11.1 Å in the plane. It repeats 15 Å of 4H-SiC and 12 Å of amorphous SiO₂, with no vacuum. In the plane the 4H-SiC has r²SCAN's lattice constant (a = 3.078 Å). The film is one small, fully bonded network of about 2.3 g/cm³, which stands in for the glass. It has five N atoms near interface 1, but its band edges and permittivity are taken as the pure oxide's. Interface 1 has six Si–O and five Si–N bonds to the film, with one C adatom on three Si. Interface 2 has three C–Si and three C–O bonds to the film, with eight threefold N atoms in place of C. The cell is one of 48 networks that were annealed by switching bonds under a model of springs, with three H atoms on chosen sorts of site. The learned potential PET-MAD relaxed the lowest, and r²SCAN chose among eight for a low energy, a clean gap, a small field in the channel and a usual density. The cell was aged until 47 anneals and pushes with PET-MAD proposed nothing that r²SCAN put 0.01 eV lower. r²SCAN then relaxed its atoms and its period. A real interface has many local structures, and this is only one.", "method": "Plane-wave PAW DFT in our DFT code, with waves that fade out about a cutoff of 510 eV and end at 561, the one k-point (¼, ¼, ¼) and 0.01 eV of Gaussian smearing. The meta-GGA r²SCAN and the screened hybrid HSE06 each relaxed all the atoms, at a fixed lattice. The learned potential PET-MAD, which knows no charge, relaxed 48 starts near this site and proposed 20 forms. Rough neutral single points, and then the relaxed states' orbitals, suggested which charges could be stable with the Fermi level between about -1.6 and 4.7 eV on HSE06's scale below. No charge past ±4 was tried, nor past ±2 in a cell that differs from the clean one only by an O atom or an added H. r²SCAN relaxed the likeliest forms, and some that were built by rule, with the charge +4, +3, +2, +1, 0, −1 or −2. In each charge that it held, it also relaxed any new form among the lowest two that another learned potential found from those forms and 32 or more distortions. That search had two rounds, whose starts and forms are counted together, repeats included. The second had more and other distortions, and handed up to twice as many forms to r²SCAN. HSE06 relaxed the lowest of them and further starts, with the charge +2, +1, 0, −1 or −2. Each charge's lowest state was then solved again, in every functional, with a free spin and a search for lower electronic states. A charge counts only if it stays at the defect. Its periodic images are removed by this study's own solution of Komsa and Pasquarello's model, with a Gaussian charge and a fitted dipole between layers of calculated permittivity, lined up at the far atoms. As a check, HSE06 relaxed each state again in a cell of twice the area, without that search. A layer's band edges are calculated apart, in the same functional on a k-mesh, and lined up by the potential at its inner atoms. They are the bulk material's, and lack a thin layer's confinement, though a monolayer's are those of the lone sheet. A crystal's have r²SCAN's shift from spin–orbit coupling, which nothing else has, and a glass's lie in the tails of its bands. No energy has vibrations or temperature.", "known_errors": "Against 10 measured levels of dangling bonds at Si and SiC under SiO₂, HSE06 was 0.58 eV off on average (28% of the gap). That failed our check, as it did no better between like cases than predicting no change. On Si its +1/0 levels were on average 0.31 eV too low (28%), and its 0/−1 levels 0.13 eV too high (12%). On SiC those of a C adatom over a second-layer C, which may not be the measured centre, were 2.01 eV too high (62%). On the hollow site, which was tried afterwards, its +1/0 level was 0.43 eV too low (13%), and its 0/−1 level 0.92 eV too high (28%). Against 46 measured levels of main-group defects in bulk crystals, placed in the middle of such stacks' channels, HSE06 gave a value for 43, and was 0.13 eV off on average (7% of the gap). That missed our marks, but beat predicting no change between like cases. Against 24 measured levels of transition metals placed likewise, HSE06 was 0.18 eV off on average (13% of the gap). That passed our check. Against 9 measured levels in insulators, which are less surely assigned, HSE06 gave a value for 7, and was 0.54 eV off on average (8% of the insulator's calculated gap), mostly too low. That missed our marks, but beat predicting no change between like cases. Against 36 measured valence offsets at insulators, HSE06 was 0.73 eV off on average (36% of their size), mostly too low. That missed our marks, but beat predicting no change between like cases. HSE06's isotropic hyperfine couplings were a median of 22% from 9 measured ones. That missed our marks, but beat predicting no change between like cases. A 4×4 k-mesh moved r²SCAN's formation energies of seven defects by up to 0.03 eV (about 1%) in a stack on Si that is 12 Å wide, and a Si vacancy's by 0.18 eV (about 5%) in one of 11 Å. The search for forms had one round unless the method says two, and it can miss a lower one, above all in a glass. After one round, a harder search put some charge over 0.1 eV lower in r²SCAN in 18 of 70 random defects, by 0.55 eV on average (19% of those formation energies) and up to 1.3. After two, a third round did so in 8 of 50 others, by 0.47 eV on average (23% of those formation energies) and up to 1.0. A state with fewer than two unpaired electrons had our DFT code's light search for lower electronic states, and its standard one lowered none of 180 such states. In 139 defects, VASP's r²SCAN levels on the same structures differed by 0.02 eV on average (0.8% of the first layer's HSE06 gap).", "notes": ["In HSE06 these atoms have left their sites in the clean stack, by up to 2.8 Å: in charge −1 and −2, O242 and O283. The energies and levels of such a charge include that rearrangement.", "In HSE06's charge −1 and −2 the defect's rebonding has left C4 short of a bond, about 6 Å away and 1.0 Å into the 4H-SiC from interface 2, the C face, (000-1), of 4H-SiC under nitrided SiO₂. In charge −1 an unpaired electron is centred there. A carrier on such an atom counts as staying at the defect, but the place given and the model of the images don't follow it there. ", "In HSE06's charge −1 and −2 one of the interface's own C–O bonds has broken (C4–O270), which takes up to two electrons. A level that breaks it may be the stack's own, and not the defect's.", "A cell of twice the area moves HSE06's energy of charge −1 by +0.22 eV and −2 by +0.28 eV, so the values aren't converged to better than that.", "The defect may have further levels in its own layer's wider gap, since a charge whose orbital lies in the bands of 4H-SiC can't be kept on it here."], "conventions": "Edges, levels and orbitals count from each functional's own valence edge of 4H-SiC, where that layer comes nearest to the defect. A formation energy has the Fermi level there, and exchanges atoms with graphite and Si. A solid element has its r²SCAN structure, a dense k-mesh, and no spin unless it's Cr, Mn, Fe, Co or Ni. Atoms keep their numbers in the clean stack. The near atoms' places count from the defect's centre, with z across the layers. Each is at its periodic image nearest that, so a bond may cross the cell's edge. An IAO charge is an atom's charge in our DFT code's intrinsic atomic orbitals. A distortion includes any shift of whole layers against each other, which so small a cell can exaggerate.", "the_site_in_the_clean_stack_in_HSE06": {"atoms": [{"atom": "Si192", "bonds_angstrom": ["O 1.607", "O 1.608", "O 1.612", "O 1.622"], "bond_angles_degrees": [105.7, 107.2, 109.1, 110.8, 111.5, 112.3], "iao_charge": 1.82}]}, "band_edges_eV": {"HSE06": {"4H-SiC": {"valence": 0.0, "conduction": 3.13}, "amorphous SiO₂": {"valence": -2.29, "conduction": 5.19}}, "HISS": {"4H-SiC": {"valence": 0.0, "conduction": 3.67}, "amorphous SiO₂": {"valence": -2.64, "conduction": 5.9}}, "TASK": {"4H-SiC": {"valence": 0.0, "conduction": 2.96}, "amorphous SiO₂": {"valence": -2.1, "conduction": 6.4}}, "r²SCAN": {"4H-SiC": {"valence": 0.0, "conduction": 2.6}, "amorphous SiO₂": {"valence": -1.86, "conduction": 4.51}}, "G₀W₀ from HSE06, in the bulk crystal, on HSE06's scale, with no like correction to the defect's levels": {"known_error": "G₀W₀'s edges aren't shown to be better than the hybrids'. It has no vertex terms or vibrations, its gap of Si is 1.41 eV, or 26% over the 1.12 measured at room temperature, and a start from r²SCAN made seven crystals' gaps 6 to 15% narrower.", "4H-SiC": {"valence": -0.68, "conduction": 3.01}}}, "lowest held charges as the Fermi level rises through the gap of 4H-SiC": {"HSE06": ["+2", "+1", "0", "−1", "−2"], "HISS": ["+2", "+1", "0", "−1", "−2"], "TASK": ["+1", "0", "−1", "−2"], "r²SCAN": ["+1", "0", "−1", "−2"]}, "charge_transition_levels": [{"charges": "+2/+1", "eV": {"HSE06": 0.23, "HISS": 0.35, "TASK": -0.08, "r²SCAN": -0.16}, "against 4H-SiC": {"in the gap": ["HSE06", "HISS"], "under the valence edge": ["TASK", "r²SCAN"]}, "in_HSE06": {"both_charges_can_be_the_lowest": true, "mass_weighted_distortion_angstrom_root_u": 1.4, "from the edges of 4H-SiC, eV": {"over_valence": 0.23, "under_conduction": 2.9}, "from the edges of amorphous SiO₂, eV": {"over_valence": 2.52, "under_conduction": 4.95}, "at the fixed atoms of charge +2": {"vertical_level_eV": 0.95, "relaxation_energy_eV": 0.72}, "eV in a cell of twice the area": 0.11}}, {"charges": "+1/0", "eV": {"HSE06": 0.55, "HISS": 1.01, "TASK": 0.27, "r²SCAN": 0.15}, "against 4H-SiC": {"in the gap": ["HSE06", "HISS", "TASK", "r²SCAN"]}, "in_HSE06": {"both_charges_can_be_the_lowest": true, "mass_weighted_distortion_angstrom_root_u": 7.7, "note": "The two charges differ in their bonds, so the distortion and any relaxation energy include that rebonding, which may have a barrier.", "from the edges of 4H-SiC, eV": {"over_valence": 0.55, "under_conduction": 2.58}, "from the edges of amorphous SiO₂, eV": {"over_valence": 2.84, "under_conduction": 4.64}, "at the fixed atoms of charge +1": {"vertical_level_eV": 2.87, "relaxation_energy_eV": 2.32}, "eV in a cell of twice the area": 0.61}}, {"charges": "0/−1", "eV": {"HSE06": 1.95, "HISS": 2.24, "TASK": 1.08, "r²SCAN": 1.3}, "against 4H-SiC": {"in the gap": ["HSE06", "HISS", "TASK", "r²SCAN"]}, "in_HSE06": {"both_charges_can_be_the_lowest": true, "mass_weighted_distortion_angstrom_root_u": 21.8, "note": "The two charges differ in their bonds, so the distortion and any relaxation energy include that rebonding, which may have a barrier.", "from the edges of 4H-SiC, eV": {"over_valence": 1.95, "under_conduction": 1.19}, "from the edges of amorphous SiO₂, eV": {"over_valence": 4.23, "under_conduction": 3.24}, "at the fixed atoms of charge −1": {"vertical_level_eV": 0.07, "relaxation_energy_eV": 1.88}, "eV in a cell of twice the area": 2.21}}, {"charges": "−1/−2", "eV": {"HSE06": 2.22, "HISS": 2.66, "TASK": 1.84, "r²SCAN": 1.83}, "against 4H-SiC": {"in the gap": ["HSE06", "HISS", "TASK", "r²SCAN"]}, "in_HSE06": {"both_charges_can_be_the_lowest": true, "mass_weighted_distortion_angstrom_root_u": 1.4, "from the edges of 4H-SiC, eV": {"over_valence": 2.22, "under_conduction": 0.92}, "from the edges of amorphous SiO₂, eV": {"over_valence": 4.5, "under_conduction": 2.97}, "at the fixed atoms of charge −1": {"vertical_level_eV": 2.8, "relaxation_energy_eV": 0.58}, "eV in a cell of twice the area": 2.28}}], "U = E(q+1) + E(q−1) − 2E(q), in eV, by q": {"+1": {"HSE06": 0.32, "HISS": 0.66, "TASK": 0.35, "r²SCAN": 0.31}, "0": {"HSE06": 1.4, "HISS": 1.23, "TASK": 0.81, "r²SCAN": 1.15}, "−1": {"HSE06": 0.27, "HISS": 0.42, "TASK": 0.76, "r²SCAN": 0.52}}, "charge_states": [{"charge": "+2", "formation_energy_eV": {"HSE06": 5.45, "HISS": 5.36, "r²SCAN": 6.47}, "in_HSE06": {"net_spin_moment_mu_B": 0, "atoms": [{"atom": "C284", "bonds_angstrom": {"O230": 1.272, "O283": 1.281, "O242": 1.284}, "bond_angles_degrees": [119.7, 120.1, 120.2], "iao_charge": 0.81}, {"atom": "C10", "bonds_angstrom": {"O233": 1.27, "Si28": 1.882, "Si26": 1.903}, "bond_angles_degrees": [111.3, 120.0, 125.6], "iao_charge": -0.07, "iao_charge_in_the_clean_stack": -0.55}, {"atom": "Si23", "bonds_angstrom": {"O233": 1.716, "N9": 1.726, "N7": 1.728, "C38": 1.849}, "bond_angles_degrees": [98.1, 100.5, 108.7, 108.8, 115.8, 124.5], "iao_charge": 1.42, "iao_charge_in_the_clean_stack": 1.25}], "new_bonds_angstrom": {"Si23–O233": 1.72, "O230–C284": 1.27, "O242–C284": 1.28, "O283–C284": 1.28}, "broken_bonds_angstrom": {"C10–Si23": 2.62}, "largest_move_of_a_host_atom_angstrom": {"within 5 Å": 1.19, "beyond": 0.27}, "localised_orbitals": [{"eV": 0.51, "spin": "both", "filling": 0.0, "share_on_the_near_atoms": 0.71, "largest_shares": {"C10": 0.55, "O233": 0.15}}, {"eV": 3.26, "spin": "both", "filling": 0.0, "share_on_the_near_atoms": 0.69, "largest_shares": {"C284": 0.34, "O230": 0.1, "O242": 0.1, "O283": 0.09}}], "included_correction_for_periodic_images_eV": 0.43, "near_atoms_angstrom": {"C284": [-0.28, -0.1, -0.66], "O242": [-0.64, 1.12, -0.53], "O230": [0.92, -0.37, -1.01], "O283": [-1.09, -1.05, -0.36], "O233": [0.32, -0.39, 2.26], "Si206": [2.31, 0.6, -1.39], "Si219": [-2.28, 1.59, -0.22], "C10": [0.71, 0.73, 2.71], "O275": [-2.57, 0.86, 1.17], "O248": [1.82, 2.09, -1.45], "Si198": [-2.14, -2.24, -1.03], "O271": [3.24, 0.51, -0.09], "O281": [-3.01, 1.0, -1.5], "C8": [-2.39, 1.04, 2.59], "Si23": [0.05, -1.75, 3.28], "O228": [-1.27, -2.73, -2.26], "Si26": [-0.76, 1.81, 3.25], "N7": [-1.59, -2.06, 2.84], "N9": [1.39, -2.74, 2.83], "Si28": [2.49, 0.94, 3.29], "C38": [0.13, -1.42, 5.09]}}, "change of HSE06's formation energy in a cell of twice the area, eV": 0.01, "higher_forms_without_the_electronic_search": {"r²SCAN": [{"eV_higher": 0.03, "net_spin_moment_mu_B": 0, "new_bonds_angstrom": {"Si23–O233": 1.71, "O230–C284": 1.28, "O242–C284": 1.29, "O283–C284": 1.29}, "broken_bonds_angstrom": {"C10–Si23": 2.62}}, {"eV_higher": 0.26, "net_spin_moment_mu_B": 0, "new_bonds_angstrom": {"Si26–O233": 1.73, "O230–C284": 1.28, "O242–C284": 1.28, "O283–C284": 1.29}, "broken_bonds_angstrom": {"C10–Si26": 2.55}}, {"eV_higher": 0.34, "net_spin_moment_mu_B": 0, "new_bonds_angstrom": {"Si28–O233": 1.73, "O230–C284": 1.28, "O242–C284": 1.29, "O283–C284": 1.29}, "broken_bonds_angstrom": {"C10–Si28": 2.47}}, {"eV_higher": 0.77, "net_spin_moment_mu_B": 0, "new_bonds_angstrom": {"O230–C284": 1.28, "O242–C284": 1.29, "O283–C284": 1.29}}]}}, {"charge": "+1", "formation_energy_eV": {"HSE06": 5.69, "HISS": 5.71, "r²SCAN": 6.31}, "in_HSE06": {"net_spin_moment_mu_B": 1, "atoms": [{"atom": "C284", "bonds_angstrom": {"O230": 1.274, "O283": 1.28, "O242": 1.282}, "bond_angles_degrees": [119.6, 120.2, 120.2], "iao_charge": 0.82}, {"atom": "C10", "bonds_angstrom": {"O233": 1.359, "Si28": 1.834, "Si26": 1.851}, "bond_angles_degrees": [112.1, 119.9, 121.8], "iao_charge": -0.4, "iao_charge_in_the_clean_stack": -0.55}, {"atom": "Si23", "bonds_angstrom": {"O233": 1.65, "N7": 1.746, "N9": 1.747, "C38": 1.888}, "bond_angles_degrees": [99.8, 101.5, 105.3, 105.9, 122.5, 123.5], "iao_charge": 1.44, "iao_charge_in_the_clean_stack": 1.25}], "new_bonds_angstrom": {"Si23–O233": 1.65, "O230–C284": 1.27, "O242–C284": 1.28, "O283–C284": 1.28}, "broken_bonds_angstrom": {"C10–Si23": 2.58}, "largest_move_of_a_host_atom_angstrom": {"within 5 Å": 1.11, "beyond": 0.28}, "hirshfeld_spins": {"C10": 0.57, "O233": 0.14}, "hyperfine_couplings_MHz": [{"atom": "C10", "isotope": "C-13", "isotropic": 120.1, "principal_values": [49.8, 53.2, 257.4]}, {"atom": "O233", "isotope": "O-17", "isotropic": -37.6, "principal_values": [-78.9, -18.1, -16.0]}, {"atom": "Si28", "isotope": "Si-29", "isotropic": 42.1, "principal_values": [39.4, 41.9, 45.1]}, {"atom": "Si26", "isotope": "Si-29", "isotropic": 35.9, "principal_values": [32.5, 36.0, 39.2]}], "localised_orbitals": [{"eV": 2.69, "spin": "down", "filling": 0.0, "share_on_the_near_atoms": 0.62, "largest_shares": {"C10": 0.48, "O233": 0.1}}, {"eV": 3.63, "spin": "up", "filling": 0.0, "share_on_the_near_atoms": 0.88, "largest_shares": {"C284": 0.43, "O230": 0.12, "O242": 0.12, "O283": 0.11}}, {"eV": 3.65, "spin": "down", "filling": 0.0, "share_on_the_near_atoms": 0.83, "largest_shares": {"C284": 0.4, "O230": 0.11, "O242": 0.11, "O283": 0.1}}], "included_correction_for_periodic_images_eV": 0.17, "near_atoms_angstrom": {"C284": [-0.27, -0.11, -0.63], "O242": [-0.64, 1.11, -0.51], "O230": [0.92, -0.38, -1.0], "O283": [-1.09, -1.06, -0.37], "O233": [0.3, -0.47, 2.11], "Si206": [2.31, 0.58, -1.36], "Si219": [-2.27, 1.58, -0.21], "C10": [0.71, 0.73, 2.59], "O275": [-2.59, 0.86, 1.18], "O248": [1.82, 2.08, -1.46], "Si198": [-2.14, -2.25, -1.02], "O271": [3.25, 0.51, -0.09], "O281": [-3.0, 0.99, -1.49], "Si23": [0.06, -1.68, 3.2], "C8": [-2.39, 1.03, 2.6], "Si26": [-0.7, 1.75, 3.22], "O228": [-1.28, -2.74, -2.26], "N7": [-1.61, -2.07, 2.84], "Si28": [2.41, 0.92, 3.26], "N9": [1.39, -2.75, 2.84], "C38": [0.13, -1.4, 5.06]}}, "change of HSE06's formation energy in a cell of twice the area, eV": -0.1, "higher_forms_without_the_electronic_search": {"r²SCAN": [{"eV_higher": 0.29, "net_spin_moment_mu_B": 1, "new_bonds_angstrom": {"Si26–O233": 1.66, "O230–C284": 1.28, "O242–C284": 1.28, "O283–C284": 1.29}, "broken_bonds_angstrom": {"C10–Si26": 2.51}}, {"eV_higher": 0.4, "net_spin_moment_mu_B": 1, "new_bonds_angstrom": {"Si28–O233": 1.66, "O230–C284": 1.28, "O242–C284": 1.29, "O283–C284": 1.29}, "broken_bonds_angstrom": {"C10–Si28": 2.46}}, {"eV_higher": 0.62, "net_spin_moment_mu_B": 1, "new_bonds_angstrom": {"O230–C284": 1.28, "O242–C284": 1.29, "O283–C284": 1.29}}]}}, {"charge": "0", "formation_energy_eV": {"HSE06": 6.24, "HISS": 6.73, "r²SCAN": 6.46}, "in_HSE06": {"net_spin_moment_mu_B": 0, "atoms": [{"atom": "C284", "bonds_angstrom": {"O230": 1.377, "O242": 1.389, "O283": 1.399, "O233": 1.401}, "bond_angles_degrees": [103.6, 109.3, 110.3, 110.3, 111.2, 111.8], "iao_charge": 0.79}], "new_bonds_angstrom": {"O230–C284": 1.38, "O233–C284": 1.4, "O242–C284": 1.39, "O283–C284": 1.4}, "largest_move_of_a_host_atom_angstrom": {"within 5 Å": 0.35, "beyond": 0.21}, "included_correction_for_periodic_images_eV": 0.0, "near_atoms_angstrom": {"C284": [0.0, 0.0, 0.0], "O230": [0.86, -0.21, -1.05], "O242": [-0.59, 1.25, -0.1], "O283": [-0.97, -1.01, 0.05], "O233": [0.84, -0.03, 1.12], "C10": [0.56, 0.25, 2.52], "Si206": [2.27, 0.62, -1.34], "Si219": [-2.18, 1.62, -0.14], "Si198": [-1.92, -2.06, -0.8], "O275": [-2.8, 0.89, 1.17], "O248": [1.92, 2.17, -1.45], "O271": [3.32, 0.57, -0.14], "O281": [-2.87, 1.11, -1.49], "O228": [-1.1, -2.58, -2.08], "Si26": [-0.72, 1.59, 3.12], "Si23": [0.09, -1.49, 3.27], "C8": [-2.47, 1.03, 2.57]}}, "change of HSE06's formation energy in a cell of twice the area, eV": -0.04, "higher_forms_without_the_electronic_search": {"r²SCAN": [{"eV_higher": 0.68, "net_spin_moment_mu_B": 0, "new_bonds_angstrom": {"Si26–O242": 1.72, "O230–C284": 1.29, "O233–C284": 1.28, "O283–C284": 1.29}, "broken_bonds_angstrom": {"Si26–C41": 2.76}}, {"eV_higher": 0.93, "net_spin_moment_mu_B": 0, "new_bonds_angstrom": {"Si219–O283": 1.93, "O230–C284": 1.3, "O233–C284": 1.29, "O242–C284": 1.28}}, {"eV_higher": 1.0, "net_spin_moment_mu_B": 0, "new_bonds_angstrom": {"C10–C284": 1.69, "Si28–O233": 1.6, "O230–C284": 1.4, "O242–C284": 1.4, "O283–C284": 1.4}, "broken_bonds_angstrom": {"C10–Si28": 2.77}}, {"eV_higher": 1.19, "net_spin_moment_mu_B": 0, "new_bonds_angstrom": {"Si23–O233": 1.67, "Si206–O242": 1.66, "Si219–O270": 1.64, "O230–C284": 1.2, "O242–C284": 1.34, "O283–C284": 1.35}, "broken_bonds_angstrom": {"C4–O270": 2.75, "C10–Si23": 2.6, "Si206–O230": 3.25, "Si219–O242": 4.69}}, {"eV_higher": 1.27, "net_spin_moment_mu_B": 0, "new_bonds_angstrom": {"Si23–O230": 2.17, "Si206–O242": 1.68, "Si219–O270": 1.69, "Si219–O283": 1.8, "O230–C284": 1.22, "O233–C284": 1.33, "O242–C284": 1.3}, "broken_bonds_angstrom": {"C4–O270": 2.92, "Si206–O230": 3.8, "Si219–O242": 4.81}}]}}, {"charge": "−1", "formation_energy_eV": {"HSE06": 8.18, "HISS": 8.97, "r²SCAN": 7.77}, "in_HSE06": {"net_spin_moment_mu_B": 1, "atoms": [{"atom": "C284", "bonds_angstrom": {"O230": 1.212, "O242": 1.305, "O233": 1.32}, "bond_angles_degrees": [115.0, 121.7, 123.3], "iao_charge": 0.75}, {"atom": "C4", "bonds_angstrom": {"Si30": 1.851, "Si21": 1.888, "Si18": 1.889}, "bond_angles_degrees": [113.5, 115.8, 116.1], "iao_charge": -0.81, "iao_charge_in_the_clean_stack": -0.52}, {"atom": "O270", "bonds_angstrom": {"Si196": 1.604, "Si219": 1.686}, "bond_angles_degrees": [133.2], "iao_charge": -0.93, "iao_charge_in_the_clean_stack": -0.66}, {"atom": "Si206", "bonds_angstrom": {"O248": 1.592, "O244": 1.593, "O271": 1.606, "O242": 1.669}, "bond_angles_degrees": [105.8, 108.8, 109.0, 109.9, 110.4, 112.9], "iao_charge": 1.85, "iao_charge_in_the_clean_stack": 1.85}, {"atom": "O230", "bonds_angstrom": {"C284": 1.212, "Si23": 2.187}, "bond_angles_degrees": [111.0], "iao_charge": -0.47, "iao_charge_in_the_clean_stack": -0.92}, {"atom": "Si219", "bonds_angstrom": {"O270": 1.686, "O281": 1.69, "O275": 1.693, "O249": 1.741, "O283": 1.817}, "iao_charge": 1.75, "iao_charge_in_the_clean_stack": 1.82}, {"atom": "O242", "bonds_angstrom": {"C284": 1.305, "Si206": 1.669}, "bond_angles_degrees": [129.2], "iao_charge": -0.58, "iao_charge_in_the_clean_stack": -0.92}], "new_bonds_angstrom": {"Si23–O230": 2.19, "Si206–O242": 1.67, "Si219–O270": 1.69, "Si219–O283": 1.82, "O230–C284": 1.21, "O233–C284": 1.32, "O242–C284": 1.3}, "broken_bonds_angstrom": {"C4–O270": 2.93, "Si206–O230": 3.79, "Si219–O242": 4.79}, "largest_move_of_a_host_atom_angstrom": {"within 5 Å": 2.85, "beyond": 1.41}, "hirshfeld_spins": {"C4": 0.63}, "hyperfine_couplings_MHz": [{"atom": "C4", "isotope": "C-13", "isotropic": 114.3, "principal_values": [46.2, 46.6, 250.0]}, {"atom": "Si30", "isotope": "Si-29", "isotropic": 39.5, "principal_values": [36.4, 39.6, 42.4]}, {"atom": "Si21", "isotope": "Si-29", "isotropic": 36.5, "principal_values": [34.5, 36.5, 38.4]}, {"atom": "Si18", "isotope": "Si-29", "isotropic": 35.5, "principal_values": [34.1, 35.0, 37.5]}], "localised_orbitals": [{"eV": 2.81, "spin": "down", "filling": 0.0, "share_on_the_near_atoms": 0.72, "largest_shares": {"C4": 0.56}}], "included_correction_for_periodic_images_eV": 0.11, "near_atoms_angstrom": {"C284": [0.82, -0.54, 0.47], "O242": [1.35, -0.48, -0.72], "O233": [0.94, 0.55, 1.19], "O230": [0.28, -1.54, 0.9], "O275": [-2.18, 1.12, 1.2], "O283": [-2.57, -0.91, 0.04], "C10": [0.67, 0.38, 2.63], "Si206": [2.46, 0.61, -1.32], "O248": [1.7, 2.01, -1.38], "O228": [-1.16, -2.31, -1.88], "Si219": [-3.22, 0.78, -0.09], "Si23": [0.15, -1.47, 3.09], "Si198": [-2.48, -2.2, -0.91], "C8": [-2.35, 1.06, 2.6], "Si26": [-0.67, 1.63, 3.25], "O281": [-3.22, 0.59, -1.77], "O271": [3.73, 0.7, -0.34], "O244": [2.95, 0.11, -2.76], "O249": [-3.47, 2.5, -0.21], "O270": [-4.8, 0.42, 0.37], "Si196": [5.05, -0.24, -0.4], "Si21": [-3.66, 2.32, 3.25], "Si18": [5.25, 0.04, 3.28], "Si30": [4.36, 3.08, 3.27], "C4": [-5.44, 1.83, 2.85]}}, "change of HSE06's formation energy in a cell of twice the area, eV": 0.22, "higher_forms_without_the_electronic_search": {"r²SCAN": [{"eV_higher": 0.49, "net_spin_moment_mu_B": 1, "new_bonds_angstrom": {"Si23–O233": 1.64, "Si206–O242": 1.66, "Si219–O270": 1.63, "O230–C284": 1.2, "O242–C284": 1.34, "O283–C284": 1.35}, "broken_bonds_angstrom": {"C4–O270": 2.77, "C10–Si23": 2.6, "Si206–O230": 3.26, "Si219–O242": 4.69}}, {"eV_higher": 1.17, "net_spin_moment_mu_B": 1, "new_bonds_angstrom": {"Si206–O242": 1.65, "Si219–O270": 1.63, "O230–C284": 1.2, "O242–C284": 1.34, "O283–C284": 1.36}, "broken_bonds_angstrom": {"C4–O270": 2.77, "Si206–O230": 3.25, "Si219–O242": 4.82}}]}}, {"charge": "−2", "formation_energy_eV": {"HSE06": 10.4, "HISS": 11.63, "r²SCAN": 9.59}, "in_HSE06": {"net_spin_moment_mu_B": 0, "atoms": [{"atom": "C284", "bonds_angstrom": {"O230": 1.209, "O242": 1.311, "O233": 1.319}, "bond_angles_degrees": [114.8, 122.3, 122.9], "iao_charge": 0.75}, {"atom": "C4", "bonds_angstrom": {"Si30": 1.787, "Si21": 1.823, "Si18": 1.824}, "bond_angles_degrees": [111.1, 113.8, 113.9], "iao_charge": -1.18, "iao_charge_in_the_clean_stack": -0.52}, {"atom": "O270", "bonds_angstrom": {"Si196": 1.59, "Si219": 1.668}, "bond_angles_degrees": [137.7], "iao_charge": -0.92, "iao_charge_in_the_clean_stack": -0.66}, {"atom": "Si206", "bonds_angstrom": {"O248": 1.593, "O244": 1.598, "O271": 1.6, "O242": 1.662}, "bond_angles_degrees": [105.9, 108.5, 108.9, 110.5, 111.0, 112.0], "iao_charge": 1.85, "iao_charge_in_the_clean_stack": 1.85}, {"atom": "O230", "bonds_angstrom": {"C284": 1.209}, "iao_charge": -0.47, "iao_charge_in_the_clean_stack": -0.92}, {"atom": "Si219", "bonds_angstrom": {"O270": 1.668, "O275": 1.687, "O281": 1.705, "O249": 1.739, "O283": 1.817}, "iao_charge": 1.76, "iao_charge_in_the_clean_stack": 1.82}, {"atom": "O242", "bonds_angstrom": {"C284": 1.311, "Si206": 1.662}, "bond_angles_degrees": [129.8], "iao_charge": -0.59, "iao_charge_in_the_clean_stack": -0.92}], "new_bonds_angstrom": {"Si206–O242": 1.66, "Si219–O270": 1.67, "Si219–O283": 1.82, "O230–C284": 1.21, "O233–C284": 1.32, "O242–C284": 1.31}, "broken_bonds_angstrom": {"C4–O270": 2.97, "Si206–O230": 3.78, "Si219–O242": 4.77}, "largest_move_of_a_host_atom_angstrom": {"within 5 Å": 2.86, "beyond": 1.53}, "included_correction_for_periodic_images_eV": 0.34, "near_atoms_angstrom": {"C284": [0.83, -0.55, 0.47], "O233": [0.93, 0.54, 1.19], "O242": [1.37, -0.48, -0.72], "O230": [0.29, -1.56, 0.89], "O283": [-2.48, -0.9, 0.0], "C10": [0.66, 0.37, 2.63], "O275": [-2.2, 1.13, 1.21], "Si206": [2.48, 0.61, -1.32], "O248": [1.73, 2.01, -1.38], "O228": [-1.15, -2.34, -1.89], "Si219": [-3.19, 0.77, -0.11], "Si198": [-2.45, -2.2, -0.91], "Si23": [0.14, -1.47, 3.1], "C8": [-2.37, 1.06, 2.61], "Si26": [-0.69, 1.63, 3.25], "O281": [-3.19, 0.57, -1.8], "O271": [3.76, 0.69, -0.37], "O244": [2.94, 0.11, -2.77], "O249": [-3.43, 2.49, -0.27], "O270": [-4.75, 0.34, 0.29], "Si196": [5.07, -0.27, -0.43], "Si21": [-3.75, 2.3, 3.23], "Si18": [5.27, 0.13, 3.26], "Si30": [4.41, 3.03, 3.25], "C4": [-5.45, 1.84, 2.76]}}, "change of HSE06's formation energy in a cell of twice the area, eV": 0.28, "higher_forms_without_the_electronic_search": {"HSE06": [{"eV_higher": 0.05, "net_spin_moment_mu_B": 0, "new_bonds_angstrom": {"Si26–O233": 1.72, "Si219–O270": 1.62, "O230–C284": 1.33, "O242–C284": 1.2, "O283–C284": 1.34}, "broken_bonds_angstrom": {"C4–O270": 2.79, "Si219–O242": 4.15}}], "r²SCAN": [{"eV_higher": 0.12, "net_spin_moment_mu_B": 0, "new_bonds_angstrom": {"Si26–O233": 1.73, "Si219–O270": 1.62, "O230–C284": 1.33, "O242–C284": 1.21, "O283–C284": 1.34}, "broken_bonds_angstrom": {"C4–O270": 2.78, "Si219–O242": 4.1}}, {"eV_higher": 0.21, "net_spin_moment_mu_B": 0, "new_bonds_angstrom": {"Si23–O233": 1.7, "Si219–O270": 1.63, "O230–C284": 1.33, "O242–C284": 1.21, "O283–C284": 1.34}, "broken_bonds_angstrom": {"C4–O270": 2.8, "Si219–O242": 4.11}}, {"eV_higher": 0.66, "net_spin_moment_mu_B": 0, "new_bonds_angstrom": {"Si23–O233": 1.71, "Si206–O242": 1.64, "Si219–O270": 1.63, "O230–C284": 1.2, "O242–C284": 1.34, "O283–C284": 1.35}, "broken_bonds_angstrom": {"C4–O270": 2.77, "Si206–O230": 3.24, "Si219–O242": 4.72}}, {"eV_higher": 1.21, "net_spin_moment_mu_B": 0, "new_bonds_angstrom": {"Si23–O233": 1.61, "Si206–O242": 1.65, "Si219–O270": 1.63, "O230–C284": 1.2, "O242–C284": 1.34, "O283–C284": 1.35}, "broken_bonds_angstrom": {"C4–O270": 2.78, "C10–Si23": 2.63, "Si206–O230": 3.26, "Si219–O242": 4.67}}]}}], "to_add_to_HSE06's_formation_energies_eV": {"with C from 4H-SiC that is in equilibrium with the element Si": 0.55, "with Si from amorphous SiO₂ that is in equilibrium with the element O": -8.58}, "charges_tried_and_not_held": {"r²SCAN": {"+4": "a hole lay in the stack's own filled states, wholly or in part", "+3": "a hole lay in the stack's own filled states, wholly or in part"}}, "agreement_of_the_functionals": {"formation_energies_of_one_sign": "5 of 5"}, "run_times": ["r²SCAN relaxation in our DFT code, 31 runs (283 atoms): 42 to 639 s each on 16 vCPUs (AMD EPYC, AMD EPYC 9755, Intel Xeon, Intel Xeon 6975P-C).", "search of the defect's forms with the learned potential PET-MAD, 2 runs (283 atoms): 435 to 697 s each on 16 vCPUs (AMD EPYC).", "r²SCAN single point with a search for lower states in our DFT code, 4 runs (283 atoms): 96 to 455 s each on 16 vCPUs (AMD EPYC, AMD EPYC 9755, Intel Xeon 6975P-C).", "r²SCAN rough single points on the proposed forms in our DFT code, 5 runs (283 atoms): 91 to 116 s each on 16 vCPUs (AMD EPYC, AMD EPYC 9755, Intel Xeon).", "relaxations with a learned potential, and not DFT, 8 runs (283 atoms): 8 to 24 s each on one shared H100.", "r²SCAN relaxation in our DFT code, 13 runs (283 atoms): 11 to 21 s each on one H100.", "r²SCAN single point with a search for lower states in our DFT code, 5 runs (283 atoms): 11 to 35 s each on one H100.", "HSE06 relaxation in our DFT code (283 atoms): 272 s on 16 vCPUs (AMD EPYC).", "HSE06 single point with a search for lower states in our DFT code, 10 runs (283 atoms): 31 to 52 s each on one H100.", "HSE06 relaxation in our DFT code, 11 runs (283 to 566 atoms): 15 to 79 s each on one H100.", "HISS single point with a search for lower states in our DFT code, 5 runs (283 atoms): 46 to 96 s each on one H100.", "HISS single point with a search for lower states in our DFT code (283 atoms): 56 s on one H200.", "TASK single point with a search for lower states in our DFT code, 5 runs (283 atoms): 11 to 17 s each on one H100.", "TASK single point with a search for lower states in our DFT code (283 atoms): 86 s on 16 vCPUs (AMD EPYC).", "HSE06 relaxation in our DFT code (566 atoms): 36 s on one H200."]}